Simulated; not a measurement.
{"material": "Pnma CaZrO₃(100) on Pm-3m FeCo(110)", "what": "A dielectric film's permittivity, and the inverse capacitance of its ideal interface, calculated in r²SCAN+rVV10", "check_against_measurements": "The interface capacitance from this method failed its check against measurements, so it is only an ideal, abrupt interface's and shouldn't be taken for a real device's. On six measured capacitors it did worse than guessing, being about 60 m²/F too low for two of amorphous Al₂O₃, for which sapphire stood in, and from 7 too low to 9 too high for the others. The permittivities were far better than guessing, but also missed the bars that were set beforehand: the static one through a few crystals with soft modes, and the electronic one narrowly.", "cell": {"method": "Both lattices are from r²SCAN+rVV10 in VASP, and the electrode is strained to fit the film. This is the pair's smallest fit, whose faces needn't be those that would grow. The learned potential PET-MAD, with D3's dispersion, relaxed 32 placings and chose the endings and how the two lie. The potential has no spin, so it held the electrode rigid, with stand-ins for any Fe or Co. r²SCAN+rVV10 in our DFT code then relaxed the stack to 0.01 eV/Å, within any symmetry that it nearly had, and with the electrode's last 3 Å held where that potential left it. In DFT the electrode started as a ferromagnet. It wasn't searched for unstable modes, and nothing tests whether the two would react.", "film": {"bulk_lattice_lengths_A": [5.766, 7.999, 5.572], "atoms": 90, "thickness_between_outer_atoms_A": 25.0, "plane_at_the_interface_before_relaxing": "2 O"}, "electrode": {"bulk_lattice_lengths_A": [2.828, 2.828, 2.828], "atoms": 40, "thickness_between_outer_atoms_A": 8.1, "plane_at_the_interface_before_relaxing": "4 Fe and 4 Co", "strain_in_the_plane": "−0.0% and −1.5%"}, "shortest_distance_across": "2.08 Å, from the electrode's Fe to the film's O"}, "definitions": "The permittivity is along the film's normal. For a film of thickness t, 1/C per area is t/(ε ε₀) plus this one interface's inverse capacitance, and a capacitor's other interface adds its own. t counts from where the film would begin if all its atoms had the density of its middle, and each Å by which that plane is moved into the film adds 11.29/ε m²/F. A negative value only means that the film acts thinner than t. The added oxide thickness is the same quantity in Å of SiO₂. The electrode's imperfect screening is included. A small part of that, the Fermi level's rise within its bands, was worked out from its levels outside the program. Here t counts from 1.13 Å above the electrode's highest atom. Our DFT code's own output counts t from the input's dielectric_boundary, midway between the two sides, and lacks that small part, so it prints another value.", "with_relaxed_ions": {"method": "r²SCAN+rVV10, on 5×3 k-points with 0.15 eV of Gaussian smearing. A charged sheet over the film draws in 3×10¹² electrons per cm², and the values come from a straight line through the potential's change in the film. The ions relax in its field, at 0 K, with the film free along its normal and in shear but clamped in its plane. Constant forces cancel those that the first relaxation left.", "program": "Our DFT code (PAW, 500 eV)", "known_error": "The permittivity was a median of 4% from measurements at room temperature, on 39 crystals, but four of the five measured above 30 came out 18 to 110% too high. The inverse capacitance failed its check, and in trials on about 40 stacks a thicker film, a tighter relaxation or an electrode's finer k-mesh moved it by up to 0.8 m²/F, but for one that then fell into another structure.", "warnings": ["Some of these results are doubtful; see the notes after them."], "moment_of_the_cell_bohr_magnetons": 95.0, "errors_from_the_lines_bend_and_any_leak_alone": {"permittivity": 0.5, "inverse_capacitance_m2_per_F": 0.09}, "static_permittivity": 27.9, "inverse_interface_capacitance_m2_per_F": -1.0, "added_oxide_thickness_A": -0.4, "notes_on_the_results": {"warnings": ["The gate stack's results may be inaccurate because the permittivity varies by 1.7% near the middle of the film. Use a thicker film of one material."]}}, "with_frozen_ions": {"method": "r²SCAN+rVV10, on 5×3 k-points with 0.15 eV of Gaussian smearing. A charged sheet over the film draws in 3×10¹² electrons per cm², and the values come from a straight line through the potential's change in the film. The ions are frozen.", "program": "Our DFT code (PAW, 500 eV)", "known_error": "The permittivity was 5% too high on average, against 36 measured crystals. This inverse capacitance wasn't compared with measurements. A k-mesh twice as fine moved it by up to 0.3 m²/F on ten electrodes. VASP repeated it within 0.5 on five of the six stacks that had a value in both codes.", "moment_of_the_cell_bohr_magnetons": 95.0, "errors_from_the_lines_bend_and_any_leak_alone": {"permittivity": 0.005, "inverse_capacitance_m2_per_F": 0.04}, "electronic_permittivity": 4.32, "inverse_interface_capacitance_m2_per_F": -2.2, "added_oxide_thickness_A": -0.8}, "bulk_crystal": {"method": "The dielectric response of the film's bulk crystal in r²SCAN+rVV10, along the film's normal, at 0 K and in a fixed cell", "program": "our DFT code", "known_error": "Against measurements, the electronic value was 5% too high on average (41 crystals). The static one was a median of 5% off (43), but up to 60% too high where a mode is soft, and over three times too high in rutile.", "warnings": ["Some of these results are doubtful; see the notes after them."], "pressure_at_this_lattice_GPa": -0.7, "static_permittivity": 28.4, "electronic_permittivity": 4.32, "notes_on_the_results": {"warnings": ["The static dielectric tensor may be off by 0.2% because a polar mode is soft. Rerun with .accuracy('high') and without any SCF tolerance, then compare the two tensors."]}}, "structure": {"about": "As relaxed above. The first 90 atoms are the film's.", "cell_in_the_plane_A": [[5.572, 0.0], [0.0, 7.999]], "symbols": "O O Ca O Zr Zr O Ca O O O O Ca O Zr Zr O Ca O O O O Ca O Zr Zr O Ca O O O O Ca O Zr Zr O Ca O O O O Ca O Zr Zr O Ca O O O O Ca O Zr Zr O Ca O O O O Ca O Zr Zr O Ca O O O O Ca O Zr Zr O Ca O O O O Ca O Zr Zr O Ca O O Fe Co Fe Co Fe Co Fe Co Fe Co Fe Co Fe Co Fe Co Fe Co Fe Co Fe Co Fe Co Fe Co Fe Co Fe Co Fe Co Fe Co Fe Co Fe Co Fe Co", "positions_A": "3.57 3.29 40.57; 3.57 -0.44 40.57; 2.78 5.42 39.90; 0.41 1.42 40.08; 5.27 -0.47 39.65; 5.27 3.32 39.65; 5.11 5.42 39.61; 2.59 1.42 39.59; 1.56 3.85 38.58; 1.56 7.00 38.58; 4.42 2.99 37.89; 4.42 -0.14 37.89; -0.02 5.42 37.17; 2.05 1.42 37.10; 2.61 -0.57 36.86; 2.61 3.42 36.86; 3.26 5.42 36.69; 5.36 1.42 36.46; 0.98 3.89 35.68; 0.98 6.95 35.68; 3.75 2.97 35.11; 3.75 -0.12 35.11; 2.57 5.42 34.28; 0.46 1.42 34.18; -0.15 -0.58 33.95; -0.15 3.43 33.95; 4.82 5.42 33.71; 2.72 1.42 33.67; 1.55 3.89 32.81; 1.55 6.95 32.81; 4.34 2.97 32.22; 4.34 -0.12 32.22; -0.07 5.42 31.37; 2.04 1.42 31.32; 2.64 -0.58 31.08; 2.64 3.43 31.08; 3.25 5.42 30.83; 5.35 1.42 30.78; 0.96 3.88 29.93; 0.96 6.96 29.93; 3.74 2.96 29.35; 3.74 -0.12 29.35; 2.57 5.42 28.50; 0.46 1.42 28.44; -0.15 -0.57 28.20; -0.15 3.42 28.20; 4.82 5.42 27.96; 2.72 1.42 27.91; 1.54 3.88 27.06; 1.54 6.96 27.06; 4.33 2.96 26.47; 4.33 -0.12 26.47; -0.07 5.42 25.63; 2.04 1.42 25.57; 2.64 -0.58 25.33; 2.64 3.42 25.33; 3.25 5.42 25.08; 5.35 1.42 25.03; 0.95 3.88 24.18; 0.95 6.96 24.18; 3.74 2.96 23.60; 3.74 -0.11 23.60; 2.57 5.42 22.74; 0.46 1.42 22.69; -0.15 -0.58 22.45; -0.15 3.43 22.45; 4.83 5.42 22.21; 2.72 1.42 22.15; 1.54 3.88 21.30; 1.54 6.97 21.30; 4.33 2.97 20.72; 4.33 -0.12 20.72; -0.07 5.42 19.84; 2.06 1.42 19.80; 2.65 7.41 19.58; 2.65 3.43 19.58; 3.24 5.42 19.38; 5.36 1.42 19.31; 0.98 3.88 18.41; 0.98 6.96 18.41; 3.72 3.01 17.83; 3.72 -0.16 17.82; 2.57 5.42 17.03; 0.38 1.42 17.09; 5.42 -0.60 16.70; 5.42 3.45 16.70; 4.83 5.42 16.66; 2.57 1.42 16.61; 1.66 3.79 15.60; 1.65 7.06 15.60; 3.16 3.42 6.00; 4.56 1.42 6.00; 3.16 1.42 8.02; 4.56 3.42 8.02; 3.17 3.43 10.03; 4.56 1.42 10.00; 3.19 1.42 12.00; 4.55 3.43 12.05; 3.17 3.40 14.13; 4.56 1.42 14.03; 3.16 7.42 6.00; 4.56 5.42 6.00; 3.16 5.42 8.02; 4.56 7.42 8.02; 3.17 7.42 10.03; 4.56 5.42 10.05; 3.17 5.42 12.11; 4.55 7.42 12.05; 3.17 7.45 14.13; 4.58 5.42 14.11; 0.38 3.42 6.00; 1.77 1.42 6.00; 0.38 1.42 8.02; 1.77 3.42 8.02; 0.38 3.43 10.03; 1.77 1.42 10.01; 0.36 1.42 11.98; 1.79 3.44 12.02; 0.39 3.39 14.00; 1.76 1.42 13.78; 0.38 7.42 6.00; 1.77 5.42 6.00; 0.38 5.42 8.02; 1.77 7.42 8.02; 0.38 7.41 10.03; 1.77 5.42 10.04; 0.38 5.42 12.09; 1.79 7.41 12.02; 0.39 7.46 14.00; 1.76 5.42 14.07"}, "run_times": ["structure search with the learned potential PET-MAD and D3 (130 atoms): 259 s on 16 vCPUs (AMD EPYC).", "r²SCAN+rVV10 relaxation of the stack in our DFT code (130 atoms): 1,150 s on 32 vCPUs (AMD EPYC).", "r²SCAN+rVV10 gating of the stack with frozen ions in our DFT code (130 atoms): 1,051 s on 32 vCPUs (AMD EPYC).", "r²SCAN+rVV10 gating of the stack with relaxed ions in our DFT code (130 atoms): 5,237 s on 60 vCPUs (Intel Xeon).", "r²SCAN+rVV10 dielectric response of the bulk crystal in our DFT code (20 atoms): 109 s on 16 vCPUs (AMD EPYC)."]}